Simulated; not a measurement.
{"property": "capture of carriers at a defect's level", "host": "α-quartz SiO₂", "formula": "SiO2", "space_group": "P3_221", "defect": "Mg on a site of Si next to N on a site of O", "symbol": "Mg_Si–N_O", "level": "(0/-1)", "method": "Every value is calculated by DFT, and not measured, in our plane-wave PAW DFT code. Each is under its method's name: the screened hybrid HSE06; DD-r²SCAN, which is r²SCAN with a share of 1/ε∞ = 0.417 of unscreened exact exchange; the middle-range hybrid HISS; or plain r²SCAN, whose gap is too narrow. The cell has 144 sites, on r²SCAN's lattice, with one mean-value k-point and smooth cutoffs centred on 510 eV (HSE06 and HISS) and 540 eV (DD-r²SCAN and r²SCAN). Each charge's start came from a search of many sites, shapes and spins in r²SCAN and HSE06, on an earlier build. HSE06 relaxed those starts. To find two states that a downhill path joins, one charge's structure is then given the other charge and relaxed. Each method relaxed both states at those spins, and followed each along the line through the minima, with closed shells kept unpolarised. Lower electronic states were searched for at both minima's structures, and not at the other points. The points take a looser SCF tolerance than the default, which moved a test's energy by under 0.2 meV. Where the carrier leaves its orbital on the defect, the difference of the two curves is extended as a straight line. Levels have Kumagai and Oba's correction (Phys. Rev. B 89, 195205), and count from that method's own band edges. The ions beyond the cell are added, as a second vibration that a point charge displaces, to the relaxation energies, Huang–Rhys factors, light, barriers and cross-sections. Cross-sections follow Alkauskas, Yan and Van de Walle (Phys. Rev. B 90, 075202), on each method's anharmonic curves. All take HSE06's electron–phonon coupling with the bands within 26 meV of the edge, uncorrected for the cell's charge, and a point charge's Sommerfeld factor at HSE06's harmonic mean mass. That analysis is by our own code. There is no spin–orbit coupling, dispersion term, vibrational entropy or narrowing of the gap by vibrations.", "lab_check": {"result": "This kind missed most of the marks that were set before it was compared with measurements. Only its levels passed. The figures are HSE06's, mostly for Si, Ge and GaN, and no gate oxide or silicon nitride was checked.", "levels": "Passed in HSE06 and DD-r²SCAN, and missed in the other two. 55 of 57 were found, and missed by 0.13 eV on average (10% of the gap), and by up to 0.67. DD-r²SCAN's missed by 0.13, HISS's by 0.18 and r²SCAN's by 0.28. Differences within a host missed by 0.14 eV, which is 90% of their mean size, though those over 0.2 eV had the right sign in 93% of pairs. The only three in oxides (Ga₂O₃ and ZnO) were all about 0.4 eV too shallow (34 to 71% of their depth). HSE06's gaps of GaN and AlN are 8% too narrow, and the other hybrids' 5 to 16% too wide. Oxides' gaps may be further off.", "relaxation_energies": "Missed. 20 were too large by 0.17 eV on average (53% of the measured mean), as an offset and not a factor, and the other hybrids' were larger still. In GaN about 0.07 eV of that comes from how the measured ones are defined. Changes within a host were good to 28%, and those over 0.1 eV had the right sign in 96% of pairs. Ten phonon energies were 37% too low, largely as they leave out the ions beyond the cell.", "light": "Missed. All 16 energies were too low, by 0.45 eV on average (17%; DD-r²SCAN's missed by 12% and HISS's by 11%) and by up to 1.3 in ZnO, though changes over 0.2 eV within a host all had the right sign. Ten widths in GaN were within 11% on average, but their order was unreliable.", "cross_sections": "Missed badly. 30 of 44 got a value. The 16 that release under three times their relaxation energy were off by a median factor of 10, and by up to 10⁵. The other 14 were off by a median factor of about 6,000, and by up to 10¹⁰ or more, nearly all too low, as were all 7 at attractive centres.", "barriers": "Missed. The cross-sections' own had a value for only 11, which missed by 0.02 eV on average, or as much as their size. Of the 16 classical barriers on the curves, 8 were under 0.1 eV, and the rest were 0.12 to 2.3 eV. So a high barrier or a small cross-section here doesn't show that the real capture is slow."}, "known_error": "A random sample, of 69 levels of 25 defects, was repeated in HSE06 in a cell about twice as large, at one k-point. In gaps over 2 eV the levels moved by 0.3% of the gap on average, the relaxation energies by 1.5% of their mean and the barriers by 5% of theirs. In narrower gaps those were 1.3%, 7% and 27%, the last mostly in a few cases. Cross-sections typically moved under twofold, but at worst by over 10⁵ (in Ge). By the later, fuller set of those repeats, about one in nine distances between the minima, and one in seven Huang–Rhys factors, moved by 10% or more. Searching 26 crossings in all coordinates changed their barriers by about 20% of their mean, and lowered 5 by over 0.1 eV. In a small cell, VASP's HSE06 repeated 172 sums of the two relaxation energies to 0.3% of their mean in the wider gaps, and to 0.5% in the narrower. In one more it ended in another electronic state, and was 55% higher. A barrier that rests on an extended curve is rough. Searching 61 defects again, with three times the random moves, found a lower state at 7 of their 183 stable charges (4%).", "definitions": "Q is the mass-weighted distance along the straight line from the higher charge's minimum (x = 0) to the lower's (x = 1). A charge's relaxation energy is its energy at the other's structure above its own minimum. Its phonon energy is from the cell's curvature along Q about that minimum, and its Huang–Rhys factor counts the phonons in its relaxation. A barrier on the curves is the least classical energy at which the two states meet, with the carrier at its band's edge. Tunnelling or a crossing off the line can make a real activation energy far lower, and a repulsive centre's field adds to it. Marcus's is (released − λ)²/4λ, for the mean relaxation energy λ, where the two are within twofold. A capture is inverted if it releases more than the final charge's relaxation energy. Light's energies are vertical ones, between the level and that band's edge. They're given where they lie in the gap and both charges keep the carrier on the defect, and don't show that it glows. A width is at half height, for a Gaussian. It takes one vibration along the line for all those in the cell, and so is narrower than they would give wherever soft and stiff ones both take part. A cross-section is for direct capture by many phonons alone, into one final structure, and is the coefficient over √(3kT/m), with the density-of-states mass. It leaves out capture through excited or hydrogen-like states, other vibrations, Auger capture and light, so a real one can be far larger. The carrier is taken to be in its band, though many oxides trap holes by themselves. A host's atom between the sites, with an empty site beside it, has sometimes just swung aside by about 1 Å, with its bonds whole. A small v is a vacancy.", "notes_with_values_in_HSE06_unless_they_name_another_method": ["Some of these results are doubtful; see the notes after them."], "band_gap_eV": {"HSE06": 7.82, "DD-r²SCAN": 10.58, "HISS": 8.97, "r²SCAN": 6.61}, "level_above_valence_band_eV": {"HSE06": 3.63, "DD-r²SCAN": 4.85, "HISS": 4.16, "r²SCAN": 2.59}, "distance_between_the_minima_u½Å": {"HSE06": 11.89, "DD-r²SCAN": 12.2, "HISS": 12.1, "r²SCAN": 11.73}, "longest_move_of_an_atom_Å": {"HSE06": 1.28, "DD-r²SCAN": 1.29, "HISS": 1.29, "r²SCAN": 1.27}, "part_of_each_relaxation_energy_from_ions_beyond_the_cell_eV": 0.33, "states": [{"charge": 0, "net_spin_μB": 1, "structure_in_HSE06": "One Mg lies between the sites, with 3 O at 1.84 to 2.30 Å and 1 N at 2.10 Å. One N lies between the sites, with 1 O at 1.34 Å, 1 Si at 1.79 Å and 1 Mg at 2.10 Å. A 2-fold site of O is empty, 1.72 Å from the Mg and 1.08 Å from the N. A 4-fold site of Si is empty, 1.26 Å from the Mg and 1.27 Å from the N. The two empty sites are 1.61 Å apart. Those two atoms are 2.10 Å apart.", "relaxation_energy_eV": {"HSE06": 2.46, "DD-r²SCAN": 2.51, "HISS": 2.79, "r²SCAN": 1.81}, "phonon_energy_meV": {"HSE06": 61, "DD-r²SCAN": 61, "HISS": 63, "r²SCAN": 58}, "Huang_Rhys_factor": {"HSE06": 37.0, "DD-r²SCAN": 38.0, "HISS": 41.0, "r²SCAN": 28.0}}, {"charge": -1, "net_spin_μB": 2, "structure_in_HSE06": "One Mg lies 0.31 Å from a 4-fold site of Si, with 3 O at 1.85 to 1.87 Å and 1 N at 2.07 Å. One N lies on a 2-fold site of O, with 1 Si at 1.75 Å and 1 Mg at 2.07 Å. Those two atoms are 2.07 Å apart.", "relaxation_is_a_rough_one_from_an_extended_curve_in": "HSE06, DD-r²SCAN, HISS and r²SCAN", "relaxation_energy_eV": {"HSE06": 5.76, "DD-r²SCAN": 6.78, "HISS": 6.52, "r²SCAN": 5.5}, "phonon_energy_meV": {"HSE06": 36, "DD-r²SCAN": 36, "HISS": 36, "r²SCAN": 36}, "Huang_Rhys_factor": {"HSE06": 150.0, "DD-r²SCAN": 180.0, "HISS": 180.0, "r²SCAN": 150.0}}], "electron_capture": {"reaction": "Mg_Si–N_O(0) + e⁻ → Mg_Si–N_O(-1)", "centre": "neutral", "energy_released_eV": {"HSE06": 4.19, "DD-r²SCAN": 5.74, "HISS": 4.81, "r²SCAN": 4.02}, "barrier_rests_on_an_extended_curve_in": "DD-r²SCAN", "absorbed_light_that_frees_the_carrier_eV": {"HSE06": 6.65, "DD-r²SCAN": 8.24, "HISS": 7.6, "r²SCAN": 5.83}, "direct_multiphonon_cross_section_at_300_K_cm²": {"HSE06": 1.2e-20, "DD-r²SCAN": 7.9e-17, "HISS": 2e-20, "r²SCAN": 3.6e-20}, "its_range_among_the_hybrids_in_decades": 3.8, "in_HSE06": {"coupling_eV_per_u½Å": 0.0047, "coupling_taken_at": "Mg_Si–N_O(-1)", "Sommerfeld_factor_at_300_K": 1.0, "coefficient_at_300_K_cm³_per_s": 2e-13, "cross_section_cm²": {"150 K": 3.9e-23, "450 K": 3e-19}, "its_activation_energy_near_300_K_eV": 0.22}}, "hole_capture": {"reaction": "Mg_Si–N_O(-1) + h⁺ → Mg_Si–N_O(0)", "centre": "attractive", "energy_released_eV": {"HSE06": 3.63, "DD-r²SCAN": 4.85, "HISS": 4.16, "r²SCAN": 2.59}, "barrier_on_the_curves_eV": {"HSE06": "not found, as the level stops moving", "DD-r²SCAN": "not found, as the level stops moving", "HISS": "not found, as the level stops moving", "r²SCAN": "not found, as the level stops moving"}, "emitted_light_eV": {"HSE06": 1.17, "DD-r²SCAN": 2.34, "HISS": 1.37, "r²SCAN": 0.78}, "no_cross_section": "No usable electron–phonon coupling was obtained."}, "agreement_between_methods": {"the_level_lies": {"in the gap's lower half": "HSE06, DD-r²SCAN, HISS and r²SCAN"}, "the_electron's_capture_is": {"not inverted": "HSE06, DD-r²SCAN, HISS and r²SCAN"}, "the_hole's_capture_is": {"inverted": "HSE06, DD-r²SCAN, HISS and r²SCAN"}, "range_of_λ_among_the_hybrids_as_percent_of_its_mean": 12}, "atoms_in_HSE06": {"orbital_that_takes_the_carrier": "By Löwdin's projections at x = 0.5 and one k-point, which can make like atoms differ, it has 73% on O1 (mostly p) and 13% on N1 (mostly p), and 1% on the half of the atoms that is furthest from the defect.", "bonds_and_near_distances_that_change_most_Å_from_0_to_-1": ["O1–N1 1.337 → 2.812", "O5–Mg1 2.301 → 3.656", "O1–Mg1 3.008 → 1.870", "Si2–O1 1.708 → 1.555", "Si4–O5 1.680 → 1.620", "Si3–O5 1.651 → 1.605"], "columns": "atom | place at x = 0, in Å from the defect's middle | move to x = 1, in Å | moments at x = 0 and 1, in μB | Bader charges likewise", "nearest_atoms": ["Mg1 | 0.31 0.21 1.10 | 0.04 -1.07 -0.70 | 0.02 0.04 | 1.75 1.74", "N1 | -0.08 -0.21 -0.92 | -0.42 1.03 0.45 | 0.63 1.64 | -0.69 -0.86", "O1 | -0.04 -1.47 -1.38 | 0.21 -0.34 0.18 | 0.22 0.03 | -0.95 -1.64", "Si1 | -1.15 0.98 -1.72 | -0.38 0.46 -0.01 | 0.05 0.12 | 3.29 3.30", "O2 | -1.71 1.92 -0.53 | -0.73 0.64 -0.49 | 0.01 0.03 | -1.68 -1.67", "O3 | -0.89 -1.08 1.68 | 0.04 -0.23 0.06 | 0.01 0.01 | -1.65 -1.65", "O4 | 2.04 -0.35 0.91 | 0.00 0.08 -0.03 | 0.00 0.00 | -1.66 -1.66", "O5 | -0.47 1.82 2.55 | 0.03 0.10 0.10 | 0.00 0.00 | -1.70 -1.68", "Si2 | 1.07 -2.76 -1.56 | 0.07 -0.19 -0.08 | 0.02 0.00 | 3.33 3.33", "Si3 | 0.09 3.28 2.03 | 0.02 -0.01 -0.04 | 0.00 0.01 | 3.34 3.35", "Si4 | -1.39 1.26 3.84 | 0.03 0.02 -0.01 | 0.00 0.00 | 3.34 3.35", "O6 | 2.14 -2.25 -2.64 | 0.02 -0.21 -0.18 | 0.01 0.00 | -1.67 -1.68"]}, "curves_in_HSE06": {"columns": "x | Q in u½Å | the cell's energy in eV above its own minimum, of Mg_Si–N_O(0) | of Mg_Si–N_O(-1). Brackets mark a point that the curve leaves out, as one charge's electrons are changing their state there or before it, and a dash one that wasn't obtained.", "points": ["-0.18 | -2.13 | 2.645 | (7.269)", "-0.14 | -1.66 | 1.437 | (6.071)", "-0.10 | -1.15 | 0.628 | (5.271)", "-0.06 | -0.72 | 0.225 | (4.873)", "0.00 | 0.00 | 0.000 | (4.640)", "0.10 | 1.19 | 0.425 | 4.347", "0.20 | 2.38 | 1.378 | 3.597", "0.30 | 3.57 | 2.496 | 3.138", "0.40 | 4.76 | 3.411 | 2.887", "0.50 | 5.95 | 3.724 | 2.590", "0.60 | 7.13 | 3.512 | 2.091", "0.70 | 8.32 | 3.036 | 1.413", "0.80 | 9.51 | 2.543 | 0.718", "0.90 | 10.70 | 2.204 | 0.197", "1.00 | 11.89 | 2.127 | 0.000", "1.09 | 12.91 | 2.328 | 0.168", "1.16 | 13.80 | 2.760 | 0.624", "1.23 | 14.68 | (3.517) | 1.433", "1.31 | 15.53 | (4.667) | 2.646"]}, "host_crystal": {"primitive_cell_Å": ["4.9192 0.0000 0.0000", "-2.4596 4.2602 0.0000", "0.0000 0.0000 5.4160"], "supercell_matrix": [[-2, 1, 0], [-2, -3, 0], [2, 1, 2]], "nearest_image_Å": 13, "means_over_directions_in_r²SCAN": {"optical_permittivity": 2.4, "static_permittivity": 4.5, "mean_longitudinal_optical_phonon_meV": 124}, "masses_of_one_band_and_valley_in_HSE06": {"electron": {"density_of_states": 0.49, "harmonic_mean": 0.49}, "hole": {"density_of_states": 4.2, "harmonic_mean": 3.0}}}, "notes_on_the_results": {"notes_with_values_in_HSE06_unless_they_name_another_method": ["In Mg_Si–N_O(0), Mg has left its site.", "In Mg_Si–N_O(0), N has left its site.", "This Mg_Si–N_O(-1) lies 0.12 eV above the lowest that was found at that charge, and so is metastable. The level between the two charges' lowest states is at 3.51 eV from the valence band's edge.", "In HSE06, DD-r²SCAN, HISS and r²SCAN the level stops moving along the line before it reaches the valence band. An excited state, which an extended curve may follow, or other motions could still take it there, so this doesn't show that holes are captured slowly.", "In HSE06 and r²SCAN the carrier moves to other atoms on the way to the valence band, and the curves follow it. Its first orbital might still reach the band.", "In HSE06, DD-r²SCAN, HISS and r²SCAN a curve has a hump between the minima, so the straight line is a poor path, and its barriers, phonon energies and cross-sections may be far off.", "In HISS the carrier changes its orbital on the defect between the minima. The curves keep to one orbital, so barriers beyond that change are less sure.", "A level that involves a strongly relaxed state can depend on the cell. "]}, "run_times": ["HSE06 relaxation and search for lower electronic states in our DFT code, 4 runs (144 atoms): 25 to 50 s each on one H100.", "HSE06 in our DFT code: both charges' relaxations, the points of both curves, and the searches for lower electronic states (144 atoms): 238 s on one H100.", "HSE06 relaxation of the perfect supercell, and band edges in the primitive cell, in our DFT code (144 atoms): 15 s on one H200.", "HSE06 electron–phonon couplings with the band edges in our DFT code (144 atoms): 81 s on one H100.", "DD-r²SCAN in our DFT code: both charges' relaxations, the points of both curves, and the searches for lower electronic states (144 atoms): 427 s on one H100.", "DD-r²SCAN relaxation of the perfect supercell, and band edges in the primitive cell, in our DFT code (144 atoms): 14 s on one H200.", "HISS in our DFT code: both charges' relaxations, the points of both curves, and the searches for lower electronic states (144 atoms): 326 s on one H100.", "HISS relaxation of the perfect supercell, and band edges in the primitive cell, in our DFT code (144 atoms): 24 s on one H200.", "r²SCAN in our DFT code: both charges' relaxations, the points of both curves, and the searches for lower electronic states (144 atoms): 1,322 s on 32 vCPUs (AMD EPYC 9755).", "r²SCAN relaxation of the perfect supercell, and band edges in the primitive cell, in our DFT code (144 atoms): 10 s on 32 vCPUs (AMD EPYC)."]}